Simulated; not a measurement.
{"formula": "SrGa2Si2O8", "space_group": "C2/c", "property": "point defect", "of": {"defect": "Si on Ga's site", "site": ["Ga", "8f", 0.1301, 0.0713, 0.8804]}, "method": {"name": "HSE06 supercell at one k-point, with the atoms held where r²SCAN left them after a search in PBEsol, and corrected for its size", "program": "VASP 6.6.1, with our DFT code for the band gap and the permittivities, and pydefect 0.10.1 for the correction"}, "notes": ["Only the nearest neighbours are listed, so longer bonds may be left out.", "The remaining notes are on the crystal's structure and ground state.", "A real form can lie above another if it is made at high pressure or temperature. DFT can also misrank two forms, as r²SCAN puts rutile above anatase, and hcp Co above bcc.", "The gap in r²SCAN is typically 20 to 30% too narrow, by our tests."], "caution": "Some of these results are doubtful; see the notes after them.", "values": {"host_band_gap_eV": 5.86, "stable_charges": null, "transition_levels": [{"charges": "+1/-1", "above_valence_band_eV": null, "below_conduction_band_eV": null}]}, "structure": {"cell": {"a": 13.253, "b": 13.169, "c": 8.504, "beta": 99.93}, "sites": [["Sr", "8f", 0.1842, 0.2463, 0.1993], ["Ga", "8f", 0.0799, 0.3735, 0.5242], ["Ga", "8f", 0.1301, 0.0713, 0.8804], ["Si", "8f", 0.0792, 0.1396, 0.508], ["Si", "8f", 0.1444, 0.4215, 0.9021], ["O", "8f", 0.0439, 0.1339, 0.9973], ["O", "8f", 0.059, 0.3743, 0.9977], ["O", "8f", 0.1076, 0.2503, 0.4405], ["O", "8f", 0.1189, 0.0647, 0.3795], ["O", "8f", 0.1356, 0.4568, 0.392], ["O", "8f", 0.1414, 0.1267, 0.6884], ["O", "8f", 0.1474, 0.3712, 0.729], ["O", "8f", 0.2503, 0.3751, 0.0061]], "relaxed_in": "r²SCAN", "starting_structure": "a measured one from the Crystallography Open Database"}, "ground_state": {"method": "r²SCAN", "program": "our DFT code", "energy_above_hull_meV_per_atom": 19, "magnetic_order": "none"}, "notes_on_the_results": {"notes": ["Charges from +1 to −1 were calculated, in a supercell of 104 atoms whose images lie 11.8 Å apart. There, at one mean-value k-point, away from Γ, VASP relaxed 13 defect structures with PBEsol, and then, with r²SCAN, the best at each charge that the defect held. A relaxation stops, often at its first step in the second functional, once it is predicted to gain under 4 meV more in the first or 8 meV in the second, and that gain is counted. One that runs out of steps may have up to 50 meV left. The size correction (after Kumagai and Oba) uses a static permittivity of 5.7 to 10.9 by axis. Of two sites it is on the one that is lowest at a charge of +1, by 0.10 eV in PBEsol. Its other charges were started only there, and on another site its levels may differ.", "VASP then ran HSE06 on four of the defect's structures and on the perfect cell, with the atoms held. Those are the states that were stable in r²SCAN or might become so, and the hybrid hasn't tested any other charge. The valence-band top is the perfect cell's highest level, moved by r²SCAN's step from its k-point to the true top, and the gap of 5.9 eV is HSE06's by our DFT code.", "The study in r²SCAN has these doubts. At a charge of −1, but for the move of the conduction-band bottom to HSE06's, electrons are bound hardly more deeply than in the perfect crystal, if at all, and may lie on the host. So that charge isn't counted. The charge 0 misses being stable by 0.20 eV. But its electron is taken to move with the conduction-band bottom from r²SCAN to HSE06, which adds 0.37 eV, while those at −1 aren't, in much the same structure. So it may be stable, and its energy and levels aren't settled. Whether a charge more negative than 0 is stable isn't known, since that turns on an energy that this method can't give. The hybrid ran only on its structures, so a level beside a charge of −1 isn't settled here either.", "As the Fermi level rises through the gap, the defect's charge seems to go from +1 to −1. (+1/−1) isn't settled, and came out 5.08 eV above the valence-band top and 0.78 eV below the conduction-band bottom. It takes more than one electron at once (negative U), and there the charge 0 lies 0.54 eV higher.", "Counting from the valence-band top, the study from r²SCAN's energies, in the same gap, has (+1/−1) at 4.96 eV. Not all of that study's levels are settled.", "At a charge of +1, it has 4 O at 1.61 to 1.64 Å, where Ga had 4 O at 1.80 to 1.85 Å. At a charge of −1, it has 4 O at 1.60 to 1.63 Å, where Ga had 4 O at 1.80 to 1.85 Å, and one Ga atom has moved 1.2 Å towards the defect's site.", "HSE06 often makes so wide a gap too narrow, by a few tenths of an eV or, in the widest, by over 2 eV, so levels may lie further from one edge or both than is given, and one just inside the true gap may be missed.", "The remaining notes are on the crystal's structure and ground state.", "The crystal lies 19 meV per atom above another structure of this formula, one from the Materials Project in space group P2_1/c."], "on_the_method": {"known_error": "This sort of defect wasn't checked systematically, but donors' levels deeper than 0.1 eV were 0.3 eV from measured ones on average, and anion vacancies' 0.5 eV."}}, "run_times": {"this_property": ["Our DFT code, r²SCAN single point (52 atoms, 18 k-points): 10 s on 16 vCPUs (AMD EPYC).", "Our DFT code, HSE06 single point (52 atoms, 8 k-points): 2.1 min on 32 vCPUs (AMD EPYC).", "Our DFT code, r²SCAN single point with band energies (52 atoms, 36 k-points, bands at 4 k-points): 16 s on 16 vCPUs (AMD EPYC).", "Our DFT code, r²SCAN DFPT Γ-point phonons, permittivity and Born charges with their ground state (52 atoms, 18 k-points, further k-points of its own for the field's response): 3.8 min on 16 vCPUs (AMD EPYC).", "pydefect, finite-size charge corrections, 20 runs: 2 to 5 s each on 4 vCPUs, summing to 61 s.", "Its runs, timed or not, include those on the perfect crystal, and the semilocal search for the defect's structures."]}}